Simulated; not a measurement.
{"material": "La5Ru2", "space_group": "C2/c (15)", "method": "Plane-wave PAW DFT in our DFT code, on a perfect, fully ordered crystal, which may really be disordered, or stable only at another pressure or temperature. The main method, r²SCAN, relaxed it at 0 K within its space group, and searched its primitive cell for a lower electronic or magnetic state. Its Fermi surface is in r²SCAN, PBEsol, LAK (the meta-GGA of Lebeda, Aschebrock and Kümmel), HSE06 and r²SCAN with spin–orbit coupling, all from that structure and any moments, with no further search. Spin–orbit coupling is left out unless it's named. The interpolated bands were cut into sheets at a row of energies, for a thermal mean at 295 K, and Chambers's formula was summed over the electrons' semiclassical orbits on them, without magnetic breakdown. Except in any section on phonons, the scattering isn't calculated. Every state is assumed to have either the same mean free path λ or the same relaxation time, whose size then cancels from the weak-field Hall coefficient. In r²SCAN, PBEsol, LAK, HSE06 and r²SCAN with spin–orbit coupling the sheets are the program's coarser ones, since the run with the usual ones failed. The Hall tensors for assumed scattering in r²SCAN, PBEsol, LAK, HSE06 and r²SCAN with spin–orbit coupling, at 295 K, and any bands' parts of them, come instead from further runs, in which our own code summed the weak-field limit of Chambers's formula over the sheets' triangles, with no orbits. Those sheets were cut at the usual accuracy. In LAK that sum took a denser row of energies, since its terms change sharply with energy.", "definitions": "The Hall tensor R is that of E = (R B) × J, and is negative for electrons. Its mean is a third of its trace. The Hall density is 1/|eR|, from that mean, and counts the carriers only for a single round pocket. ρλ is the resistivity times an equal path, and its mean is that of the mean conductivity. The Hall mobility is the size of the mean R over the mean resistivity, so in an anisotropic metal it mixes directions. It's left out where the anisotropy is extreme, or puts it above the mobility for every choice of axes. The ballistic conductance is per area of the named plane. x lies along a, y in the plane of a and b, and z at right angles to both.", "tests": "Our tests, as shares of a Hall tensor's largest component (or of 0.5e-10 m³/C, if that is more), for assumed scattering: in the main method, finer meshes and sheets moved about 4,000 metals' tensors at 0 K by a median 0.3%, about one in 100 by over 10%, and the worst by 56%. Our own sum over the triangles stands in for the orbits where the usual sheets failed, where ρλ differs over tenfold between directions, or where the tensors at 0 and 295 K lie very far apart. In PBEsol, VASP with BoltzTraP2 repeated 131 cells of up to 8 atoms within a median 2.5% for equal paths and 5% for equal times, though a tenth were over about 20% off, and the worst 73%. The finer settings moved the mean transverse magnetoresistance at 100 T nm by a median 0.3% of itself and up to 20%, where it's over 0.001%. HSE06's k-mesh is twice as coarse as the others', and neither it nor the phonons' meshes were tested.", "lab_check": "Our Hall coefficients missed their lab check, which was fixed beforehand for equal paths. In 15 nonmagnetic compounds at room temperature, two of them silicides and none an aluminide, the main method's differed from the measured ones by a median 59%, with one sign wrong, and 5 of 14 elements' signs were wrong too. For equal times the compounds' differed by 57%, with no sign wrong. With the phonons' own scattering they differed by 39%, with no sign wrong, in the 14 that gave a value. Most of the measurements are of films or were read off figures, and three doubtful ones were left out. Other studies of three of our worst misses, which we looked for only afterwards, differ from those used by up to tenfold and lie nearer to ours, so these figures may overstate our errors up to twofold.", "doubts": ["Some of these results are doubtful; see the notes after them."], "with_the_phonons'_scattering": "Its phonons weren't calculated, so its stability is unchecked too.", "Hall_coefficient_at_295_K_for_assumed_scattering_1e-10_m3_C": {"r²SCAN": {"equal_mean_free_paths": {"xx": -0.158, "xz": 0.493, "yy": -1.58, "zx": 0.474, "zz": 0.343, "mean": -0.466}, "equal_relaxation_times": {"xx": -0.529, "xz": 0.571, "yy": -1.79, "zx": 0.583, "zz": 0.23, "mean": -0.697}}, "PBEsol": {"equal_mean_free_paths": {"xx": -3.19, "xz": 0.496, "yy": -1.68, "zx": 0.425, "zz": 0.447, "mean": -1.47}, "equal_relaxation_times": {"xx": -4.46, "xz": 0.978, "yy": -2.38, "zx": 0.899, "zz": 0.433, "mean": -2.14}}, "LAK": {"equal_mean_free_paths": {"xx": 1.22, "xz": -0.223, "yy": -1.34, "zx": -0.222, "zz": 1.06, "mean": 0.314}, "equal_relaxation_times": {"xx": 1.22, "xz": -0.063, "yy": -0.904, "zx": -0.064, "zz": 0.574, "mean": 0.296}}, "HSE06": {"equal_mean_free_paths": {"xx": -6.41, "xz": 1.16, "yy": -4.01, "zx": 0.57, "zz": 4.52, "mean": -1.97}, "equal_relaxation_times": {"xx": -9.58, "xz": 0.671, "yy": -4.38, "zx": 0.326, "zz": 3.38, "mean": -3.53}}, "r²SCAN with spin–orbit coupling": {"equal_mean_free_paths": {"xx": -0.312, "xz": 0.066, "yy": -0.466, "zx": 0.03, "zz": 1.02, "mean": 0.082}, "equal_relaxation_times": {"xx": -1.16, "xz": 0.768, "yy": -1.32, "zx": 0.753, "zz": 0.86, "mean": -0.542}}}, "its_mean_for_equal_paths": {"sign": "The methods disagree on its sign.", "range_across_methods_1e-10_m3_C": 2.28, "as_percent_of_their_mean_size": 270.0, "equal_times_give_the_opposite_sign_in": ["r²SCAN with spin–orbit coupling"]}, "from_that_mean": {"r²SCAN": {"sign": "as of electrons", "Hall_density_1e22_per_cm3": 13.4, "Hall_density_per_atom": 4.04, "Hall_mobility_for_each_nm_of_path_cm2_V_s": 0.159}, "PBEsol": {"sign": "as of electrons", "Hall_density_1e22_per_cm3": 4.24, "Hall_density_per_atom": 1.28, "Hall_mobility_for_each_nm_of_path_cm2_V_s": 0.51}, "LAK": {"sign": "as of holes", "Hall_density_1e22_per_cm3": 19.9, "Hall_density_per_atom": 6.0, "Hall_mobility_for_each_nm_of_path_cm2_V_s": 0.105}, "HSE06": {"sign": "as of electrons", "Hall_density_1e22_per_cm3": 3.18, "Hall_density_per_atom": 0.958, "Hall_mobility_for_each_nm_of_path_cm2_V_s": 0.646}}, "by_band_in_r²SCAN_for_equal_paths": {"about": "The bands near the Fermi level, upwards in energy, but for those with next to no part. Two that a screw axis sticks together on a face of the zone count as one.", "bands": [{"percent_of_the_conductivity": 0.0, "part_of_the_mean_Hall_coefficient_1e-10_m3_C": 0.03}, {"percent_of_the_conductivity": 2.3, "part_of_the_mean_Hall_coefficient_1e-10_m3_C": 1.58}, {"percent_of_the_conductivity": 48.2, "part_of_the_mean_Hall_coefficient_1e-10_m3_C": 10.1}, {"percent_of_the_conductivity": 48.1, "part_of_the_mean_Hall_coefficient_1e-10_m3_C": -11.0}, {"percent_of_the_conductivity": 1.4, "part_of_the_mean_Hall_coefficient_1e-10_m3_C": -1.15}]}, "magnetoresistance": {"about": "The rise of the resistivity in a field, in % and to no finer than 0.001, for equal paths. It depends only on the field times the path. A mean is over fields and currents along x, y and z. These values have no lab check.", "transverse_mean": {"r²SCAN": {"100 T nm": 6.2, "1000 T nm": 120.0}, "PBEsol": {"100 T nm": 6.4, "1000 T nm": 120.0}, "LAK": {"100 T nm": 6.2, "1000 T nm": 120.0}, "HSE06": {"100 T nm": 6.0, "1000 T nm": 120.0}, "r²SCAN with spin–orbit coupling": {"100 T nm": 5.4, "1000 T nm": 120.0}}, "longitudinal_mean": {"r²SCAN": {"100 T nm": 3.2, "1000 T nm": 45.0}, "PBEsol": {"100 T nm": 3.4, "1000 T nm": 46.0}, "LAK": {"100 T nm": 3.3, "1000 T nm": 45.0}, "HSE06": {"100 T nm": 3.2, "1000 T nm": 44.0}, "r²SCAN with spin–orbit coupling": {"100 T nm": 2.7, "1000 T nm": 40.0}}, "in_r²SCAN_at_100_T_nm": {"field along x": {"current along x": 3.4, "current along y": 6.1, "current along z": 7.3}, "field along y": {"current along x": 5.8, "current along y": 2.9, "current along z": 6.3}, "field along z": {"current along x": 5.9, "current along y": 5.4, "current along z": 3.5}}}, "Fermi_surface": {"r²SCAN": {"rho_lambda_1e-16_ohm_m2": {"xx": 32.6, "xz": -0.621, "yy": 24.3, "zx": -0.621, "zz": 32.9, "mean": 29.4}, "mean_speed_1e5_m_s": 2.33, "ballistic_conductance_1e15_S_m2": {"(001)": 0.236, "(100)": 0.236, "(010)": 0.286, "(110)": 0.282, "(101)": 0.243, "(011)": 0.264, "(111)": 0.264}}, "PBEsol": {"rho_lambda_1e-16_ohm_m2": {"xx": 31.3, "xz": -0.404, "yy": 24.0, "zx": -0.404, "zz": 33.1, "mean": 28.9}, "mean_speed_1e5_m_s": 2.22, "ballistic_conductance_1e15_S_m2": {"(001)": 0.237, "(100)": 0.246, "(010)": 0.291, "(110)": 0.287, "(101)": 0.244, "(011)": 0.268, "(111)": 0.267}}, "LAK": {"rho_lambda_1e-16_ohm_m2": {"xx": 33.3, "xz": -0.925, "yy": 25.1, "zx": -0.925, "zz": 32.8, "mean": 29.9}, "mean_speed_1e5_m_s": 2.3, "ballistic_conductance_1e15_S_m2": {"(001)": 0.235, "(100)": 0.231, "(010)": 0.278, "(110)": 0.274, "(101)": 0.242, "(011)": 0.26, "(111)": 0.26}}, "HSE06": {"rho_lambda_1e-16_ohm_m2": {"xx": 33.7, "xz": -1.74, "yy": 24.7, "zx": -1.74, "zz": 35.3, "mean": 30.4}, "mean_speed_1e5_m_s": 2.6, "ballistic_conductance_1e15_S_m2": {"(001)": 0.222, "(100)": 0.228, "(010)": 0.278, "(110)": 0.274, "(101)": 0.232, "(011)": 0.257, "(111)": 0.258}}, "r²SCAN with spin–orbit coupling": {"rho_lambda_1e-16_ohm_m2": {"xx": 34.8, "xz": -0.872, "yy": 25.8, "zx": -0.872, "zz": 35.0, "mean": 31.2}, "mean_speed_1e5_m_s": 2.21, "ballistic_conductance_1e15_S_m2": {"(001)": 0.222, "(100)": 0.222, "(010)": 0.269, "(110)": 0.265, "(101)": 0.23, "(011)": 0.249, "(111)": 0.248}}}, "at_0_K": {"Hall_coefficient_1e-10_m3_C": {"r²SCAN": {"equal_mean_free_paths": {"xx": 1.35, "xz": -0.52, "yy": 4.21, "zx": -0.588, "zz": 5.63, "mean": 3.73}, "equal_relaxation_times": {"xx": -3.81, "xz": -0.774, "yy": 1.52, "zx": -0.822, "zz": 0.214, "mean": -0.688}}}, "largest_change_of_a_component_with_finer_meshes_and_sheets_in_r²SCAN": {"equal_mean_free_paths": {"1e-10_m3_C": 0.015, "percent_of_the_largest_component": 0.3}, "equal_relaxation_times": {"1e-10_m3_C": 0.015, "percent_of_the_largest_component": 0.4}}}, "copper_calculated_likewise": {"Hall_coefficient_at_295_K_1e-10_m3_C": {"with_the_phonons'_scattering": {"r²SCAN": -0.399, "PBEsol": -0.389, "RPBE": -0.477}, "equal_mean_free_paths": {"r²SCAN": -0.357, "PBEsol": -0.358, "LAK": -0.35, "HSE06": -0.375}, "equal_relaxation_times": {"r²SCAN": -0.452, "PBEsol": -0.453, "LAK": -0.444, "HSE06": -0.472}}, "transverse_magnetoresistance_at_100_T_nm_percent": {"r²SCAN": 0.027, "PBEsol": 0.027, "LAK": 0.027, "HSE06": 0.028}}, "structure_in_r²SCAN": {"conventional_cell": {"lengths_A": [16.9173, 6.8508, 7.3021], "angles_deg": [90.0, 93.54, 90.0]}, "primitive_vectors_A": [[8.4586, -3.4254, 0.0], [8.4586, 3.4254, 0.0], [-0.451, 0.0, 7.2881]], "fractional_sites": [["La", 0.9261, 0.0739, 0.25], ["La", 0.0739, 0.9261, 0.75], ["La", 0.7083, 0.4777, 0.8947], ["La", 0.5223, 0.2917, 0.6053], ["La", 0.2917, 0.5223, 0.1053], ["La", 0.4777, 0.7083, 0.3947], ["La", 0.1435, 0.2856, 0.3302], ["La", 0.7144, 0.8565, 0.1698], ["La", 0.8565, 0.7144, 0.6698], ["La", 0.2856, 0.1435, 0.8302], ["Ru", 0.8865, 0.334, 0.5866], ["Ru", 0.666, 0.1135, 0.9134], ["Ru", 0.1135, 0.666, 0.4134], ["Ru", 0.334, 0.8865, 0.0866]]}, "notes_on_the_results": {"doubts": ["In HSE06 the program warned of a possible lower state, with a gap or unpaired spins, though true metals can get that warning too. None was searched for.", "In r²SCAN its bands' parts of the mean Hall coefficient for equal paths nearly cancel, so unequal scattering could change even its sign.", "In r²SCAN and r²SCAN with spin–orbit coupling the Hall tensor's terms change sharply with energy, which our row of energies may not resolve, so at 295 K it may be 10% off or more."]}, "run_times": ["r²SCAN relaxation of the crystal, with a search for lower electronic states, in our DFT code (14 atoms): 1,635 s on 32 vCPUs (Intel Xeon).", "r²SCAN Fermi sheets at 295 K, with their orbits in a magnetic field, in our DFT code, in which at least one calculation stopped for want of memory: 1,277 s on 16 vCPUs (Intel Xeon).", "r²SCAN Fermi sheets at 295 K, with their orbits in a magnetic field, in our DFT code (14 atoms): 335 s on 16 vCPUs (AMD EPYC).", "r²SCAN Fermi sheets at 0 K, with their orbits in a magnetic field, in our DFT code, 2 runs (14 atoms): 297 to 687 s each on 16 vCPUs (Intel Xeon).", "PBEsol Fermi sheets at 295 K, with their orbits in a magnetic field, in our DFT code, in which at least one calculation stopped for want of memory: 506 s on 16 vCPUs (AMD EPYC).", "PBEsol Fermi sheets at 295 K, with their orbits in a magnetic field, in our DFT code (14 atoms): 579 s on 16 vCPUs (Intel Xeon).", "LAK Fermi sheets at 295 K, with their orbits in a magnetic field, in our DFT code, in which at least one calculation stopped for want of memory: 859 s on 16 vCPUs (Intel Xeon).", "LAK Fermi sheets at 295 K, with their orbits in a magnetic field, in our DFT code (14 atoms): 242 s on 16 vCPUs (AMD EPYC).", "HSE06 Fermi sheets at 295 K, with their orbits in a magnetic field, in our DFT code, in which at least one calculation stopped for want of memory: 1,575 s on 16 vCPUs (Intel Xeon).", "HSE06 Fermi sheets at 295 K, with their orbits in a magnetic field, in our DFT code (14 atoms): 321 s on 16 vCPUs (AMD EPYC).", "r²SCAN with spin–orbit coupling Fermi sheets at 295 K, with their orbits in a magnetic field, in our DFT code, in which at least one calculation stopped for want of memory: 630 s on 16 vCPUs (Intel Xeon).", "r²SCAN with spin–orbit coupling Fermi sheets at 295 K, with their orbits in a magnetic field, in our DFT code (14 atoms): 940 s on 16 vCPUs (Intel Xeon).", "r²SCAN Fermi sheets at 295 K, for the sum over their triangles, in our DFT code, in which at least one calculation stopped for want of memory: 735 s on 16 vCPUs (Intel Xeon).", "r²SCAN Fermi sheets at 295 K, for the sum over their triangles, in our DFT code (14 atoms): 918 s on 32 vCPUs (AMD EPYC).", "PBEsol Fermi sheets at 295 K, for the sum over their triangles, in our DFT code, in which at least one calculation stopped for want of memory: 399 s on 16 vCPUs (AMD EPYC).", "PBEsol Fermi sheets at 295 K, for the sum over their triangles, in our DFT code (14 atoms): 2,117 s on 32 vCPUs (Intel Xeon).", "LAK Fermi sheets at 295 K, for the sum over their triangles, in our DFT code, in which at least one calculation stopped for want of memory, 2 runs: 367 to 626 s each on 16 vCPUs (Intel Xeon).", "LAK Fermi sheets at 295 K, for the sum over their triangles, in our DFT code, 2 runs (14 atoms): 1,000 to 2,265 s each on 32 vCPUs (AMD EPYC).", "HSE06 Fermi sheets at 295 K, for the sum over their triangles, in our DFT code (14 atoms): 2,843 s on 16 vCPUs (AMD EPYC).", "r²SCAN with spin–orbit coupling Fermi sheets at 295 K, for the sum over their triangles, in our DFT code, in which at least one calculation stopped for want of memory, 2 runs: 246 to 294 s each on 16 vCPUs (AMD EPYC).", "r²SCAN with spin–orbit coupling Fermi sheets at 295 K, for the sum over their triangles, in our DFT code, in which at least one calculation stopped for want of memory, 2 runs: 701 s each on 32 vCPUs (Intel Xeon).", "r²SCAN with spin–orbit coupling Fermi sheets at 295 K, for the sum over their triangles, in our DFT code (14 atoms): 5,503 s on 32 vCPUs (Intel Xeon).", "Fermi sheets in our DFT code, for the sum over their triangles, with no result as it passed its time limit: 14,404 s on 32 vCPUs (Intel Xeon)."]}